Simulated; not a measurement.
{"material": "a (001) superlattice of rock-salt MgO and ZnO, with 1 and 1 planes of cations in turn, stress-free", "wanted": "its energy against competing phases", "series": ["a (001) superlattice of rock-salt MgO and another oxide, with 1 and 1 planes of cations in turn, stress-free: that oxide changes", "a (hkl) superlattice of rock-salt MgO and ZnO, with 1 and 1 planes of cations in turn, stress-free: the layers' plane changes", "a (001) superlattice of rock-salt MgO and ZnO, stress-free: the number of planes of each changes"], "method": "Plane-wave PAW DFT in VASP 6.6.1 (a patched build, r10), at 0 K and without spin, in a neutral periodic cell, Mg₂Zn₂O₄. It has a cutoff of 600 eV, mostly the GW potentials, a correction for Pulay stress, and 27 k-points, moved a quarter of a step off Γ. The learned potential PET-MAD searched for distortions from 34 shaken starts, and PBEsol relaxed its lowest minimum. Each functional relaxed the atoms and the lattice itself, and went on downhill wherever a vibration at Γ was unstable, alone or with a strain, whose stiffness was taken from the learned potential. So only distortions with this cell's period were tried. Each other phase has its own search and relaxations, in a cell and on a k-mesh of its own. The wurtzite cell had no test of its vibrations in DFT. HSE06's energies are for the r²SCAN+rVV10 structures, as PBEsol's on a fine k-mesh plus the hybrid's change from it on a coarse one.", "definitions": "A formula unit is that of the undoped host, MgO, with its share of any added or missing atoms. Energies have no zero-point or thermal part, and no surfaces. A cell's framework is the bonds of the cations on Mg's sites, up to 1.3 times each one's mean length. The cell counts as its phase while it keeps most of the ideal framework's bonds, gains few others, and keeps roughly its shape, so it may be tilted, distorted, or rebuilt around a dopant. Coordinations are Hoppe's effective ones. Wurtzite includes its flattened form, in which each atom has five bonds. Other compounds of these elements, which weren't tried, may lie lower.", "known_errors": ["Against measurements, where the first method is judged by marks that were set beforehand.", "Whether (Be,Mg)O films grow as rock salt or as wurtzite, in r²SCAN+rVV10, PBEsol, the LDA and HSE06: it's right in 2, 2, 2 and 2 of 2 (mark 100%). That passes.", "No superlattice has a check against measurements.", "No energy of splitting has a check against measurements.", "In four cases, finer k-meshes moved these energies by up to 1.5 meV per formula unit (6% of that difference), and HSE06's by up to 4 meV (1% of that one).", "The learned potential slightly favours polar forms. Of the first 135 cells that were searched again from another seed, two ended lower, by 1 and 4 meV per formula unit. "], "a_formula_unit_could_split_into": {"rock-salt MgO": 0.5, "wurtzite ZnO": 0.5}, "its energy over the compounds into which it could split, in meV per formula unit": {"r²SCAN+rVV10": 68.8, "PBEsol": 95.8, "LDA": 91.3, "HSE06": 125.2, "methods_agree_on_the_sign": "yes"}, "each_phase_in_r²SCAN+rVV10": {"rock-salt": {"space_group": "P4/mmm", "a_b_c_A": [4.229, 4.229, 4.222], "volume_per_formula_unit_A3": 18.88, "mean_bond_A_and_coordination": {"Mg": [2.113, 6.0], "Zn": [2.113, 6.0]}, "framework's_bonds": {"ideal": 24, "lost": 0, "new": 0}, "largest_shift_from_an_ideal_site_A": 0.0, "HSE06_gap_eV": 3.55}, "rock-salt MgO": {"space_group": "Fm-3m", "a_b_c_A": [4.187, 4.187, 4.187], "volume_per_formula_unit_A3": 18.35, "mean_bond_A_and_coordination": {"Mg": [2.093, 6.0]}, "framework's_bonds": {"ideal": 48, "lost": 0, "new": 0}, "largest_shift_from_an_ideal_site_A": 0.0, "HSE06_gap_eV": 6.66}, "wurtzite ZnO": {"space_group": "P6_3mc", "a_b_c_A": [3.227, 3.229, 5.207], "volume_per_formula_unit_A3": 23.5, "mean_bond_A_and_coordination": {"Zn": [1.969, 4.0]}, "framework's_bonds": {"ideal": 16, "lost": 0, "new": 0}, "largest_shift_from_an_ideal_site_A": 0.03, "HSE06_gap_eV": 2.57}}, "run_times": ["a search with the learned potential PET-MAD, 3 runs (8 to 16 atoms): 21 to 43 s each on 16 vCPUs (AMD EPYC, Intel Xeon).", "PBEsol relaxation in VASP, 6 runs (8 to 16 atoms): 9 to 29 s each on 16 vCPUs (AMD EPYC, Intel Xeon).", "PBEsol forces on displaced atoms in VASP, 2 runs (8 to 16 atoms): 85 to 86 s each on 16 vCPUs (AMD EPYC, Intel Xeon).", "r²SCAN+rVV10 relaxation in VASP, 3 runs (8 to 16 atoms): 81 to 439 s each on 16 vCPUs (AMD EPYC, Intel Xeon).", "PBEsol permittivity and Born charges by perturbation theory in VASP, 3 runs (8 to 16 atoms): 50 to 111 s each on 16 vCPUs (AMD EPYC, Intel Xeon).", "r²SCAN+rVV10 forces on displaced atoms in VASP, 2 runs (8 to 16 atoms): 270 to 383 s each on 16 vCPUs (AMD EPYC).", "r²SCAN+rVV10 forces on a crystal that slides across the grid in VASP (8 atoms): 67 s on 16 vCPUs (AMD EPYC).", "r²SCAN+rVV10 relaxation under constant forces in VASP (8 atoms): 131 s on 16 vCPUs (AMD EPYC).", "r²SCAN+rVV10 levels on a fine mesh in VASP (8 atoms): 114 s on 16 vCPUs (Intel Xeon).", "PBEsol relaxation under constant forces in VASP (8 atoms): 26 s on 16 vCPUs (Intel Xeon).", "PBEsol levels on a fine mesh in VASP, 4 runs (8 to 16 atoms): 38 to 85 s each on 16 vCPUs (AMD EPYC, Intel Xeon).", "LDA relaxation in VASP, 3 runs (8 to 16 atoms): 22 to 55 s each on 16 vCPUs (AMD EPYC, Intel Xeon).", "LDA forces on displaced atoms in VASP, 2 runs (8 to 16 atoms): 42 to 57 s each on 16 vCPUs (AMD EPYC).", "LDA permittivity and Born charges by perturbation theory in VASP (8 atoms): 73 s on 16 vCPUs (AMD EPYC).", "LDA relaxation under constant forces in VASP (8 atoms): 25 s on 16 vCPUs (AMD EPYC).", "LDA levels on a fine mesh in VASP (8 atoms): 69 s on 16 vCPUs (AMD EPYC).", "HSE06 single point in VASP, 3 runs (8 to 16 atoms): 93 to 140 s each on 32 vCPUs (AMD EPYC, Intel Xeon).", "dielectric-dependent hybrid single point in VASP (8 atoms): 70 s on 32 vCPUs (AMD EPYC)."]}